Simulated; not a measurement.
{"formula": "Ag5Se2F", "space_group": "Cm", "property": "relaxed structure and formation energy", "method": {"name": "r²SCAN", "program": "dft", "known_error": "On compounds other than oxides and halides in our tests, it missed measured formation enthalpies by 0.06 eV per atom and volumes by 1.6% on average. Its competing phases and elements may have used any of our builds. Put on one zero, their energies agreed within 0.13 meV per atom in nine of ten, but about one magnetic run in fifty ended in another state."}, "notes": ["A learned potential took the relaxation's first steps, and DFT finished it. No distortion of lower symmetry was looked for, except any that an order of spins or orbitals brings, so the crystal may be unstable against one.", "The hull is built from a list of measured and predicted phases of these elements, in the same method. Most of those were relaxed by a learned potential and then loosely by DFT, which in a few left the potential's cell as it was.", "In our tests the cohesive energies of 22 transition metals missed by 0.4 eV per atom on average, and a compound carries its elements' errors in proportion.", "The states at the Fermi level are averaged over about 0.1 eV.", "A label such as Ag1 counts that element's sites, in the structure's order.", "The formation energy is relative to fcc Ag, trigonal Se and F₂ molecules.", "Our list of phases has no other structure of this formula, so none was compared.", "r²SCAN puts Cu's and Ag's filled d levels too high, so such a compound's gap is typically 0.6 to 1.1 eV too narrow, and can close."], "caution": "Some of these results are doubtful; see the notes after them.", "values": {"formation_energy_eV_per_atom": -0.352, "energy_above_hull_meV_per_atom": 56, "cohesive_energy_eV_per_atom": 2.89, "band_gap_eV": 0.0, "states_at_fermi_level_per_eV_per_atom": 0.17, "unenhanced_sommerfeld_coefficient_mJ_per_K2_per_mol_of_atoms": 0.41, "density_g_per_cm3": 7.89, "volume_Å3_per_atom": 18.84, "magnetic_order": "none", "dimensions_of_bonding": 3, "is_polar": true, "nearest_neighbours_Å": {"Ag–F": 2.34, "Ag–Se": 2.6}, "neighbours": {"Ag1": "2 F at 2.34 and 2.45 Å (112° apart), 2 Se at 2.73 Å and 4 Ag (2 at 2.87, 1 at 2.88 and 1 at 2.90 Å) [2 more Se at 3.52 Å]", "Ag2": "4 Se (2 at 2.76 and 2 at 3.32 Å) and 6 Ag (2 at 2.86, 2 at 2.88 and 2 at 3.00 Å) [2 more Se at 3.94 Å]", "Ag3": "2 F at 2.38 and 2.68 Å, 2 Se at 2.60 Å and 6 Ag at 2.88 to 3.12 Å", "Ag4": "3 Se (1 at 2.64, 1 at 2.68 and 1 at 2.78 Å) and 5 Ag at 2.86 to 3.12 Å", "Se": "7 Ag (6 at 2.60 to 2.78 and 1 at 3.32 Å)", "F": "4 Ag at 2.34 to 2.68 Å"}, "lowest_mixture_of_other_formulas": [{"formula": "Ag3SeF", "space_group": "P2_1/c", "share_of_atoms": 0.625, "formation_energy_eV_per_atom": -0.573, "structure_is_from": "OQMD"}, {"formula": "Ag2Se", "space_group": "P2_12_12_1", "share_of_atoms": 0.375, "formation_energy_eV_per_atom": -0.132, "structure_is_from": "the Materials Project"}], "energy_above_that_mixture_meV_per_atom": 56}, "structure": {"cell": {"a": 8.985, "b": 8.974, "c": 3.971, "beta": 109.67}, "sites": [["Ag", "2a", 0, 0, 0], ["Ag", "2a", 0.3171, 0, 0.508], ["Ag", "2a", 0.6579, 0, 0.7696], ["Ag", "4b", 0.4721, 0.1903, 0.1534], ["Se", "4b", 0.1677, 0.2108, 0.7852], ["F", "2a", 0.8425, 0, 0.3631]], "relaxed_in": "r²SCAN", "before_relaxation": {"source": "a calculated one from the Alexandria database", "space_group": "Cm", "cell": {"a": 9.237, "b": 9.113, "c": 3.947, "beta": 110.03}, "sites": [["Ag", "2a", 0, 0, 0], ["Ag", "2a", 0.3141, 0, 0.4948], ["Ag", "2a", 0.6528, 0, 0.7635], ["Ag", "4b", 0.47, 0.1886, 0.1364], ["Se", "4b", 0.1646, 0.2092, 0.7813], ["F", "2a", 0.8403, 0, 0.3584]]}}, "notes_on_the_results": {"notes": ["In a separate calculation of its elastic constants at 0 K, a strain lowered the structure's energy, so it came out mechanically unstable. These values are for it undistorted.", "Through its 2 to 4 Se and 0 to 2 F, each Ag shares edges with 1 to 6 Ag, and corners with 12 to 16 Ag (Ag–Se/F–Ag 56 to 179°).", "No lower state came from starting with parallel spins.", "It has no gap, as the valence and conduction bands overlap, by at least 0.35 eV."]}, "run_times": {"relaxation_and_ground_state": ["The learned potential PET-MAD, first guess at the structure, which DFT may not use (8 atoms): 17 s on 4 vCPUs (AMD EPYC).", "r²SCAN single point, 4 runs (8 atoms): from 16 s (216 k-points, light settings) to 65 s (216 k-points, spin-polarised, light settings) on 4 vCPUs (AMD EPYC), summing to 2.1 min.", "r²SCAN single point (8 atoms, 648 k-points): 19 s on 16 vCPUs (AMD EPYC).", "r²SCAN relaxation (8 atoms, 256 k-points, 7 steps): 22 s on 16 vCPUs (AMD EPYC).", "r²SCAN single point with band energies, 2 runs (8 atoms, 288 k-points): 25 s (bands at 438 k-points) and 60 s (bands at 1,514 k-points) on 16 vCPUs (AMD EPYC).", "r²SCAN single point with band energies, 2 runs (8 atoms, 288 k-points): 31 s (bands at 34 k-points) and 32 s (bands at 15 k-points) on 4 vCPUs (AMD EPYC).", "Together these used 47 vCPU-minutes."]}}